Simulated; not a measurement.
{"material": "amorphous SiO₂/largely crystalline HfO₂ with an oxide layer of 75% Gd and 25% B", "family": "dipole layers between amorphous silica and largely crystalline hafnia", "design": {"dopant": "B", "codopant": "Gd", "share": 75}, "added_cations_1e14_per_cm2": {"B": 1.81, "Gd": 5.44}, "method": "Learned potentials made this structure. NEP89 quenched the two films, and PET-MAD relaxed them, and then, with every mass set to 25 u, melted the middle of the stack at 5000 K, held it at 3200 K for 4.5 ps, cooled it to 1400 K in 9 ps and then to 100 K, and relaxed it. r²SCAN in VASP at 420 eV (PAW, Γ point, dipole correction) then relaxed it for up to 12 steps, towards 0.12 eV/Å. Atoms tagged 0 stayed where the potentials put them, and those tagged 2 moved as one body. A threshold shift is the vacuum step of a blank, which is the same stack with a layer of HfO₂, less this stack's. The learned potential is poor for open 4f shells, so it melted Y in place of Gd, and only the DFT relaxation tells the two apart. There Gd is trivalent, with its 4f electrons held in the core, so their levels are left out of the gap. Our DFT code has no PAW file of Eu, Gd or Yb with 4f in the core, so VASP calculated these cells. The undoped ones are our DFT code's.", "check_against_measurements": "This method missed its check: for six elements, differences between mean shifts were 0.32 V off, where 0.25 was allowed and predicting no change gives 0.44. That supports a large change's direction, and not its size. The other quantities are unchecked. No measured shift was compared for B. Measured with Gd alone, in other stacks: about −0.35 V from a cap of unknown dose, though +0.11 V without the gate's silicon overlayer (Caraveo-Frescas et al., Applied Physics Letters, 2012).", "limits": "There is no silicon channel, gate metal or fixed charge, and the layer was put at the interface by hand. The potentials have no explicit long-range electrostatics. PET-MAD's energies favour large dipoles more than r²SCAN's do, so it probably exaggerates differences between layers. The slab's free faces can set its gap. The melt's height is fixed by an assumed volume for each oxide, which the added thickness mostly repeats.", "note": "This is one small glass. Its step scatters from glass to glass by 0.6 to 1.2 V, depending on the layer, so only the mean of many is a prediction. A state's shares are of its weight inside VASP's PAW spheres, and another division would give other shares.", "zero_of_the_shifts": "The blank only adds HfO₂ to HfO₂, which should shift nothing, yet its vacuum step lies 0.26 ± 0.05 V from that of the stack with no layer, for an unknown cause. So the zero of these shifts is unsure by about that much, and those from the blank were mostly more negative than the measured ones.", "threshold_shift_of_all_cells_V": {"mean": -0.361, "standard_error": 0.087, "cells": 128, "mean_from_the_stack_with_no_layer": -0.096}, "r2SCAN": {"vacuum_step_hafnia_less_silica_eV": -0.414, "slab_gap_eV": 4.099, "highest_filled_state_shares": {"Si": 0.0, "O": 0.91, "Hf": 0.09, "Gd": 0.0, "B": 0.0}, "lowest_empty_state_shares": {"Si": 0.07, "O": 0.26, "Hf": 0.44, "Gd": 0.23, "B": 0.0}, "threshold_shift_V": -1.365, "largest_force_left_eV_per_angstrom": 0.078, "dopants": {"B": {"effective_coordination_number": 2.96, "oxygen_bond_angstrom": 1.37, "share_of_its_oxygens_on_Si": 0.17, "share_of_its_oxygens_on_Hf": 0.83}, "Gd": {"effective_coordination_number": 5.32, "oxygen_bond_angstrom": 2.285, "share_of_its_oxygens_on_Si": 0.43, "share_of_its_oxygens_on_Hf": 0.61}}, "Si_O_Si_bridges": 43, "oxygens_on_one_Si": 10, "O_O_bonds": 0}, "structure_from_the_learned_potentials": {"cell_angstrom": [10.5, 10.5, 29.0], "elements": "Si O O Si O O O O O O O O O O Si O O O O Si O Si O Si O O O Si O O Si O Si Si O O O O O Si O O Si Si Si Si Si O O O O O O Si Si O O O Si Si Si Si O O O O O O Si Si O O O O O Hf O O Hf Hf O O O Hf Hf O Hf O Hf O O Hf O O O O O O O O O O Hf Hf O Hf O Hf Hf Hf O O Hf O O O O O O O O Hf O O O O O O Hf O O Hf O Hf Hf O Hf O Hf Hf Hf O O O Gd O O Gd O Gd O O O Gd O B B O Gd O O O O Gd", "tags": "01100000110010110111111101010010011001101110101111100110110000110000011012222112121222122211122222122121112111112111221112112121122211112221212211111111111111111111", "positions_angstrom": [[5.218, 5.362, 8.051], [0.721, 7.961, 10.011], [7.81, 3.81, 9.339], [4.324, 3.213, 6.162], [1.137, 1.319, 5.978], [6.629, 0.207, 6.18], [0.399, 10.289, 8.132], [4.559, 6.758, 7.492], [1.933, 4.596, 9.98], [0.812, 9.943, 14.354], [2.836, 3.386, 5.52], [2.194, 7.564, 6.708], [9.02, 8.77, 9.895], [7.838, 1.337, 8.298], [1.273, 3.26, 9.322], [9.255, 5.983, 10.079], [4.456, 1.588, 6.291], [6.484, 9.291, 12.979], [5.995, 4.369, 11.843], [0.654, 0.349, 13.04], [5.628, 5.617, 9.571], [4.369, 9.86, 9.495], [3.434, 0.263, 10.494], [5.322, 2.883, 11.552], [0.028, 6.51, 5.56], [9.7, 1.048, 13.218], [10.154, 7.907, 7.713], [9.76, 7.449, 10.65], [5.563, 3.87, 5.286], [4.366, 4.037, 7.585], [7.67, 4.04, 14.406], [4.326, 9.26, 6.34], [7.028, 4.199, 5.988], [9.153, 4.708, 9.084], [9.661, 7.296, 12.246], [3.38, 8.829, 8.704], [7.637, 2.713, 6.196], [3.944, 8.507, 12.586], [3.889, 3.253, 10.871], [1.472, 2.885, 6.257], [3.839, 5.874, 11.356], [7.692, 2.784, 13.279], [5.424, 8.563, 11.996], [0.607, 7.782, 6.39], [2.944, 4.528, 11.241], [0.201, 0.11, 6.511], [9.0, 2.328, 12.357], [6.249, 4.61, 14.891], [8.582, 1.72, 10.906], [5.422, 9.122, 10.465], [6.137, 7.019, 11.882], [1.792, 2.91, 7.848], [9.182, 0.542, 6.199], [5.44, 5.731, 11.158], [7.622, 2.214, 9.677], [9.522, 5.233, 7.609], [6.149, 2.091, 10.398], [1.486, 1.969, 10.251], [10.381, 8.952, 8.945], [7.81, 1.194, 6.696], [5.103, 0.162, 6.732], [3.623, 8.076, 7.279], [10.215, 3.523, 9.324], [4.932, 2.122, 12.927], [5.194, 0.178, 8.34], [0.514, 9.245, 5.676], [6.644, 5.122, 7.283], [0.252, 3.848, 5.784], [9.777, 5.136, 6.022], [2.094, 0.819, 11.143], [2.264, 4.333, 12.669], [8.309, 4.967, 5.3], [2.29, 3.616, 18.117], [5.569, 8.481, 21.889], [5.57, 5.762, 21.705], [2.072, 7.016, 23.286], [2.071, 5.763, 21.705], [1.359, 6.752, 14.481], [3.764, 0.197, 16.958], [5.567, 1.761, 23.278], [7.299, 9.625, 19.962], [3.817, 0.468, 23.643], [3.995, 9.756, 20.061], [7.318, 9.599, 22.175], [0.319, 4.354, 22.192], [2.066, 3.236, 21.896], [5.441, 5.86, 16.266], [7.315, 2.908, 23.712], [9.066, 1.761, 23.281], [9.068, 3.239, 21.9], [8.57, 5.311, 13.96], [4.161, 3.128, 17.332], [7.615, 1.696, 19.405], [7.318, 8.163, 23.708], [2.062, 0.512, 21.691], [9.072, 5.767, 21.711], [9.065, 0.514, 21.692], [2.07, 8.483, 21.888], [9.622, 3.573, 17.617], [0.316, 2.908, 23.714], [5.567, 0.51, 21.691], [1.899, 0.294, 18.095], [3.818, 4.351, 22.185], [2.129, 9.228, 19.483], [10.28, 1.745, 19.321], [5.652, 5.524, 19.456], [3.82, 8.164, 23.707], [1.924, 5.419, 19.396], [1.92, 5.54, 15.951], [1.063, 2.092, 17.729], [7.316, 4.488, 20.011], [3.632, 7.126, 15.898], [5.569, 7.015, 23.287], [1.872, 7.351, 19.556], [5.66, 4.347, 17.769], [7.592, 0.131, 15.42], [7.315, 0.466, 23.648], [3.822, 5.72, 23.66], [6.396, 7.382, 15.419], [0.232, 9.617, 20.077], [1.059, 5.881, 17.604], [3.819, 9.599, 22.171], [4.381, 1.601, 18.586], [3.731, 4.5, 15.77], [7.32, 5.72, 23.665], [6.424, 6.784, 18.035], [9.07, 8.486, 21.897], [8.976, 8.363, 15.346], [9.06, 0.115, 19.52], [5.569, 3.235, 21.893], [0.327, 5.72, 23.668], [2.065, 1.761, 23.279], [4.015, 10.013, 15.114], [5.735, 0.441, 19.551], [8.993, 3.369, 19.532], [9.099, 9.882, 17.617], [0.32, 9.601, 22.173], [0.314, 0.466, 23.648], [9.072, 7.018, 23.293], [9.442, 10.236, 15.65], [7.318, 4.353, 22.19], [4.929, 1.862, 15.946], [3.816, 2.909, 23.708], [0.323, 8.164, 23.707], [7.195, 8.615, 17.086], [5.608, 10.003, 17.713], [10.085, 1.745, 16.264], [2.967, 2.883, 14.285], [8.313, 3.265, 15.677], [7.862, 7.482, 13.738], [3.892, 6.396, 18.053], [0.221, 4.4, 20.046], [0.924, 10.212, 11.546], [2.691, 8.483, 14.259], [10.038, 3.495, 12.241], [9.308, 2.89, 16.472], [3.528, 7.455, 17.275], [2.506, 1.835, 16.243], [5.836, 0.607, 14.316], [3.101, 8.705, 17.58], [3.866, 4.708, 20.019], [2.039, 1.318, 12.794], [1.081, 4.048, 14.992], [0.212, 5.259, 13.224]]}, "structure_after_r2SCAN": {"cell_angstrom": [10.5, 10.5, 29.0], "elements": "Si O O Si O O O O O O O O O O Si O O O O Si O Si O Si O O O Si O O Si O Si Si O O O O O Si O O Si Si Si Si Si O O O O O O Si Si O O O Si Si Si Si O O O O O O Si Si O O O O O Hf O O Hf Hf O O O Hf Hf O Hf O Hf O O Hf O O O O O O O O O O Hf Hf O Hf O Hf Hf Hf O O Hf O O O O O O O O Hf O O O O O O Hf O O Hf O Hf Hf O Hf O Hf Hf Hf O O O Gd O O Gd O Gd O O O Gd O B B O Gd O O O O Gd", "tags": "01100000110010110111111101010010011001101110101111100110110000110000011012222112121222122211122222122121112111112111221112112121122211112221212211111111111111111111", "positions_angstrom": [[5.218, 5.362, 8.051], [0.781, 7.965, 9.958], [7.864, 3.798, 9.354], [4.324, 3.213, 6.162], [1.137, 1.319, 5.978], [6.629, 0.207, 6.18], [0.399, 10.289, 8.132], [4.559, 6.758, 7.492], [2.021, 4.586, 9.989], [0.975, 9.881, 14.294], [2.836, 3.386, 5.52], [2.194, 7.564, 6.708], [9.061, 8.753, 9.932], [7.838, 1.337, 8.298], [1.327, 3.262, 9.337], [9.31, 5.985, 10.088], [4.456, 1.588, 6.291], [6.674, 9.259, 12.879], [6.115, 4.336, 11.816], [0.775, 0.282, 12.986], [5.661, 5.6, 9.556], [4.42, 9.823, 9.488], [3.547, 0.242, 10.512], [5.424, 2.859, 11.526], [0.028, 6.51, 5.56], [9.813, 0.952, 13.168], [10.154, 7.907, 7.713], [9.856, 7.438, 10.652], [5.563, 3.87, 5.286], [4.366, 4.037, 7.585], [7.876, 3.971, 14.357], [4.326, 9.26, 6.34], [7.028, 4.199, 5.988], [9.195, 4.71, 9.095], [9.857, 7.284, 12.242], [3.38, 8.829, 8.704], [7.637, 2.713, 6.196], [4.128, 8.471, 12.524], [4.02, 3.243, 10.794], [1.472, 2.885, 6.257], [3.947, 5.839, 11.384], [7.819, 2.703, 13.236], [5.598, 8.531, 11.918], [0.607, 7.782, 6.39], [3.064, 4.487, 11.224], [0.201, 0.11, 6.511], [9.137, 2.25, 12.326], [6.473, 4.51, 14.899], [8.698, 1.68, 10.864], [5.53, 9.071, 10.381], [6.283, 6.985, 11.812], [1.792, 2.91, 7.848], [9.182, 0.542, 6.199], [5.544, 5.699, 11.149], [7.698, 2.195, 9.68], [9.522, 5.233, 7.609], [6.248, 2.029, 10.409], [1.591, 1.956, 10.225], [10.381, 8.952, 8.945], [7.81, 1.194, 6.696], [5.103, 0.162, 6.732], [3.623, 8.076, 7.279], [10.272, 3.545, 9.347], [5.038, 2.105, 12.896], [5.194, 0.178, 8.34], [0.514, 9.245, 5.676], [6.644, 5.122, 7.283], [0.252, 3.848, 5.784], [9.777, 5.136, 6.022], [2.19, 0.802, 11.11], [2.423, 4.235, 12.655], [8.309, 4.967, 5.3], [2.562, 3.526, 18.108], [5.898, 8.375, 21.778], [5.899, 5.656, 21.594], [2.401, 6.91, 23.176], [2.4, 5.656, 21.594], [1.566, 6.691, 14.464], [4.067, 0.131, 16.94], [5.896, 1.655, 23.167], [7.622, 9.526, 19.847], [4.146, 0.362, 23.532], [4.324, 9.66, 19.963], [7.647, 9.492, 22.064], [0.648, 4.247, 22.081], [2.395, 3.13, 21.785], [5.686, 5.792, 16.253], [7.645, 2.802, 23.601], [9.395, 1.655, 23.17], [9.398, 3.133, 21.789], [8.709, 5.26, 13.841], [4.42, 3.06, 17.32], [7.924, 1.6, 19.344], [7.647, 8.056, 23.598], [2.391, 0.406, 21.58], [9.402, 5.661, 21.6], [9.395, 0.408, 21.581], [2.4, 8.377, 21.777], [9.912, 3.477, 17.549], [0.646, 2.801, 23.603], [5.896, 0.404, 21.58], [2.225, 0.244, 18.086], [4.148, 4.245, 22.074], [2.448, 9.144, 19.421], [10.574, 1.66, 19.266], [5.979, 5.418, 19.39], [4.149, 8.058, 23.596], [2.233, 5.33, 19.345], [2.172, 5.477, 15.902], [1.351, 2.007, 17.698], [7.631, 4.374, 19.924], [3.867, 7.047, 15.828], [5.899, 6.908, 23.176], [2.233, 7.262, 19.464], [5.926, 4.262, 17.71], [7.852, 0.086, 15.368], [7.645, 0.36, 23.537], [4.151, 5.613, 23.549], [6.607, 7.33, 15.416], [0.545, 9.515, 19.98], [1.374, 5.819, 17.57], [4.149, 9.493, 22.06], [4.715, 1.534, 18.546], [3.966, 4.432, 15.762], [7.649, 5.613, 23.554], [6.776, 6.634, 17.984], [9.399, 8.379, 21.786], [9.21, 8.308, 15.325], [9.384, 0.034, 19.457], [5.898, 3.129, 21.782], [0.656, 5.614, 23.557], [2.395, 1.655, 23.168], [4.251, 9.983, 15.079], [6.064, 0.362, 19.47], [9.308, 3.283, 19.459], [9.426, 9.848, 17.556], [0.65, 9.495, 22.062], [0.643, 0.36, 23.537], [9.401, 6.912, 23.182], [9.686, 10.188, 15.604], [7.648, 4.247, 22.079], [5.186, 1.809, 15.92], [4.146, 2.802, 23.598], [0.653, 8.058, 23.596], [7.528, 8.512, 17.119], [5.898, 9.931, 17.643], [10.399, 1.659, 16.185], [3.188, 2.783, 14.282], [8.678, 3.227, 15.547], [8.033, 7.471, 13.718], [4.266, 6.382, 17.977], [0.537, 4.304, 19.96], [1.016, 10.184, 11.472], [2.892, 8.451, 14.23], [10.203, 3.392, 12.239], [9.638, 2.823, 16.374], [3.808, 7.406, 17.198], [2.792, 1.772, 16.248], [6.08, 0.587, 14.268], [3.365, 8.654, 17.487], [4.184, 4.614, 19.917], [2.149, 1.259, 12.756], [1.28, 3.988, 15.001], [0.388, 5.208, 13.211]]}, "run_times": ["melt and quench of 2 cells with the learned potential PET-MAD, 64 runs (164 atoms): 2,567 to 9,556 s each on 4 vCPUs (AMD EPYC, Intel Xeon).", "r²SCAN relaxation in VASP, 128 runs (164 atoms): 756 to 5,720 s each on 16 vCPUs (AMD EPYC, Intel Xeon).", "HSE06 single point in VASP, 4 runs (164 atoms): 1,456 to 2,248 s each on 16 vCPUs (AMD EPYC, Intel Xeon)."]}